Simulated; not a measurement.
{"formula": "Ba3Ag9Zn2", "space_group": "Immm", "property": "plasma frequency and Fermi velocity", "method": {"name": "r²SCAN", "program": "The DFT code and BoltzTraP2 26.3.1", "known_error": "In our tests on 28 metals, its plasma frequencies missed the measured ones by 13% in the median and were mostly too high, most of all in the magnets Fe and FeSn, at 1.7 and 2.6 times the measured."}, "notes": ["BoltzTraP2 interpolated the bands from 2106 irreducible k-points. The sums over the Fermi surface are at 300 K, without spin–orbit coupling. The plasma frequency is Drude's, unscreened. All electrons are taken to have one mean free path λ, which isn't calculated. Correlations that make electrons heavier are left out."], "caution": "The crystal's structure or ground state is in some doubt; see the notes after the results.", "values": {"plasma_frequency_eV": 3.59, "rms_fermi_velocity_1e5_m_per_s": 5.98, "resistivity_times_mean_free_path_1e-16_ohm_m2": 24.3, "lowest_plasma_frequency_eV": 2.66, "highest_plasma_frequency_eV": 4.3, "resistivity_times_mean_free_path_along_best_axis_1e-16_ohm_m2": 17.6, "resistivity_times_mean_free_path_along_worst_axis_1e-16_ohm_m2": 38.6}, "structure": {"cell": {"a": 4.683, "b": 10.814, "c": 13.598}, "sites": [["Ba", "2a", 0, 0, 0], ["Ba", "4i", 0, 0, 0.3099], ["Ag", "2d", 0.5, 0, 0.5], ["Ag", "8l", 0, 0.2809, 0.106], ["Ag", "8l", 0, 0.319, 0.3123], ["Zn", "4h", 0, 0.2393, 0.5]], "relaxed_in": "r²SCAN", "starting_structure": "a calculated one from the Alexandria database"}, "ground_state": {"method": "r²SCAN", "program": "dft", "energy_above_hull_meV_per_atom": 50, "magnetic_order": "none"}, "notes_on_the_results": {"notes": ["The plasma frequency is 4.30 eV along a, 3.63 along c and 2.66 along b, with a root mean square of 3.59. On their own k-mesh, these sums have 0.34 states per eV and atom at the Fermi level.", "The resistivity times λ is 17.6 × 10⁻¹⁶ Ω m² along a, 24.6 along c and 38.6 along b, with a harmonic mean of 24.3.", "The remaining notes are on the crystal's structure and ground state.", "The crystal's relaxation moved far from the starting structure."]}, "run_times": {"this_property": ["r²SCAN single point with band energies, 11 runs (14 atoms, 135 k-points): from 15 s (bands at 54 k-points) to 3.6 min (bands at 282 k-points) on 16 vCPUs (Intel Xeon), summing to 16 min.", "BoltzTraP2, band interpolation and Boltzmann transport, 5 runs (14 atoms, 7 bands): from 4 s (54 irreducible k-points) to 24 s (2,106 irreducible k-points) on 4 vCPUs (AMD EPYC), summing to 43 s.", "Together these used 4.4 vCPU-hours."]}}